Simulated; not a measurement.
{"title": "HI turning OH into H₂O, on hydroxylated monoclinic ZrO₂(001), with 7.5 bridging OH per nm²", "sort": "an anion's removal by an acid", "process": "chemical etching, by neutral molecules or atoms in a vacuum, with no ions, light or solvent", "equation": "*Zr + *OH + HI(g) → *Zr–I + H₂O(g)", "notation": "A star marks an atom that is bound to the rest of the solid, a dot a dangling bond, and (g) one molecule or atom in the gas.", "surface": "hydroxylated monoclinic ZrO₂(001), with 7.5 bridging OH per nm².", "molecules": ["HI, hydrogen iodide"], "series": [{"series": "A molecule parts over two of the surface's atoms (the proton's relay: none; the surface: hydroxylated monoclinic ZrO₂(001), with 7.5 bridging OH per nm²; the atoms to which its halves are drawn: Zr and OH)", "what_changes": "the etchant", "here": "HI"}, {"series": "A molecule parts over two of the surface's atoms (the etchant: HI; the proton's relay: none; the atoms to which its halves are drawn: a cation and OH)", "what_changes": "the surface and its site", "here": "hydroxylated monoclinic ZrO₂(001), with 7.5 bridging OH per nm²; Zr and OH"}], "method": {"slab": "The slab was cut from the bulk crystal, with 4 trilayers, of which the lowest is held. Water was split on it, at places that were sought with the learned potential PET-MAD and ranked in r²SCAN+rVV10. Its back has the same ending, which is held too. For this record DFT relaxed all but the 36 held atoms of the slab's 120 (Zr₃₂H₁₆O₇₂), in a periodic cell of 10.26 by 10.46 Å at 90° (1.07 nm²) that is 27.5 Å high. The cell's sides and the held atoms' places were set beforehand, with our DFT code, another plane-wave PAW code.", "dft": "Plane-wave PAW DFT in VASP 6.6.1, with a cutoff of 500 eV, the Γ point alone, Gaussian smearing of 0.01 eV and a dipole correction. Each gas is one molecule in a box, at the same cutoff. The PAW datasets are VASP's H_GW, I, O_GW_new and Zr_sv_GW, whose projectors are applied in real space on slabs. Structures were converged on r²SCAN+rVV10's own forces, to 0.03 eV/Å unless a doubt says otherwise, by our optimiser, in which a learned potential only chooses the next point. Each energy is then a single point from a fresh start, with its total moment held at a whole number. Where a closed shell on a slab had orbitals that polarise easily, or a narrow gap, a start with opposed moments was tried too, and a triplet if that won, if the gap was narrow or, in r²SCAN+rVV10, if one atom had filled and empty levels close together. A molecule with a small gap was tried at other total moments. Other methods began from r²SCAN+rVV10's moments, and on a slab kept an open shell's total. The lowest state is given, and that search can miss a lower one. The values in HSE06-D3(BJ), rev-vdW-DF2 and RPBE are such single points on r²SCAN+rVV10's structures, and not those methods' own minima or saddles. RPBE has no dispersion term, so can put a state that dispersion binds, as it does a large adsorbed molecule, far too high. Short launches in RPBE start each run, seed its spins, and print the charges of r²SCAN+rVV10's orbitals, which they then hold still. Their energies and forces, of which VASP can warn, aren't used. HSE06's exact exchange is on VASP's coarser grid (PRECFOCK = Fast), which by an estimate puts about 1% of such cases off by 0.02 to 0.05 eV, or over 10% of a small value.", "search": "Paths were searched with the potential PET-MAD (PET-MAD-S 1.6, learned from r²SCAN without spin), with D3(BJ) added. From 7 choices of reacting atoms it relaxed 179 poses with the bonds half made, tried to climb from 11 of them to saddles, and drove the bonds from 16 other starts, and found 13 paths, repeats included. The choices were of these sorts: over two bonded atoms; over two atoms that aren't bonded. 5 of the lowest paths were then tried in DFT. The record gives one that runs downhill from the gas if there is one, and otherwise the lowest, preferring those without side reactions. Each saddle has a negative curvature in DFT, and was followed down on both sides. A lower path, or another reaction altogether, may exist. Any barrier between the gas and the path's start wasn't searched for in DFT. Beside those counts, a second search from 27 new starts, with another learned potential, offered DFT two further paths. The lowest product was also sought by a second search, from new starts.", "zero_point_terms": "They are harmonic, from the vibrations of 12 atoms at and around the reacting bonds, with all the others held. DFT's are from central differences of 0.03 Å, which soften the turning of an X–H, so that a free H₂'s or HF's reads up to about 200i cm⁻¹. "}, "known_errors": ["This sort of step hasn't been checked against measurements. Where 17 saddles from the same search were set against experiments, mostly for small molecules on silicon and metals, r²SCAN+rVV10's energy from the gas was off by 0.38 eV on average (70% of their mean size), and too low in 16. These checks, and any counts of repeated searches, are from calculations in our DFT code, another code. The quickest 26 of 28 steps that were searched afresh in both codes had the same sort of outcome, though in one a search found only a part of the path. Their r²SCAN+rVV10 barriers and other energies differed by a mean 0.018 eV (under 2%), and by at most 0.05 eV but for two reaction energies (0.13 and 0.28 eV), whose searches probably found different products. The other 2 weren't compared.", "In a random 44 steps with a whole barrier, a harder search from another seed moved that by a mean 0.04 eV (3%), and lowered no highest saddle by over 0.05 eV, but in two it found only a barrier 0.3 or 0.5 eV (5 or 48%) higher. Of eight with a partial or stray path, it lowered one by 1.05 eV (75% of those barriers' mean). Of 11 with no barrier, it gave a saddle in one. ", "Energies are electronic ones, extrapolated to no smearing, with no zero-point, thermal or entropy terms and no spin–orbit coupling. They hold for this slab and coverage, and the slab's size wasn't varied for this case."], "doubts": ["Some of these results are doubtful; see the notes after them."], "reacting_bonds": {"mechanism_searched": "The molecule's I goes to Zr. Its H goes to OH, which leaves as H₂O.", "site_and_mechanism": "over two bonded atoms", "bonds_to_form": ["Zr97–I121", "O114–H122"], "bonds_to_break": ["I121–H122"], "bonds_free_to_break_or_stay": ["O114–Zr94", "O114–Zr97"]}, "outcome": "One saddle was found on the path. The step's largest rise is from the path's end to the products apart.", "values": [{"quantity": "barrier", "definition": "The energy of the saddle less that of the path's start.", "eV": {"r²SCAN+rVV10": 0.08, "HSE06-D3(BJ)": 0.1, "rev-vdW-DF2": 0.08, "RPBE": 0.03}, "agreement": "The slab's 3 methods with dispersion span 0.02 eV.", "zero_point_term_to_add_eV": {"r²SCAN+rVV10": 0.0}}, {"quantity": "saddle's energy from the gas", "definition": "The energy of the saddle less that of the reactants apart. It's negative where the saddle lies below the gas's level.", "eV": {"r²SCAN+rVV10": -0.38, "HSE06-D3(BJ)": -0.45, "rev-vdW-DF2": -0.33, "RPBE": 0.18}, "agreement": "The slab's 3 methods with dispersion agree on the sign, and span 0.12 eV, or 32% of r²SCAN+rVV10's value. RPBE, without dispersion, has the opposite sign to r²SCAN+rVV10.", "zero_point_term_to_add_eV": {"r²SCAN+rVV10": 0.03}}, {"quantity": "reverse barrier", "definition": "The energy of the saddle less that of the path's end.", "eV": {"r²SCAN+rVV10": 0.65, "HSE06-D3(BJ)": 0.77, "rev-vdW-DF2": 0.57, "RPBE": 0.5}, "agreement": "The slab's 3 methods with dispersion span 0.20 eV, or 31% of r²SCAN+rVV10's value.", "zero_point_term_to_add_eV": {"r²SCAN+rVV10": -0.13}}, {"quantity": "largest rise", "definition": "Each method's own largest rise from one state to a later one, between the reactants and the products, among the states that it calculated. In r²SCAN+rVV10 it's from the path's end to the products apart.", "eV": {"r²SCAN+rVV10": 1.24, "HSE06-D3(BJ)": 1.11, "rev-vdW-DF2": 1.04, "RPBE": 0.3}, "agreement": "The slab's 3 methods with dispersion span 0.20 eV, or 16% of r²SCAN+rVV10's value.", "zero_point_term_to_add_eV": {"r²SCAN+rVV10": -0.09}}, {"quantity": "adsorption energy", "definition": "The energy of the path's start less that of the reactants apart. It's negative where the gas binds, before it reacts. Only places near the reacting sites were searched.", "eV": {"r²SCAN+rVV10": -0.46, "HSE06-D3(BJ)": -0.56, "rev-vdW-DF2": -0.41, "RPBE": 0.14}, "agreement": "The slab's 3 methods with dispersion agree on the sign, and span 0.15 eV, or 33% of r²SCAN+rVV10's value. RPBE, without dispersion, has the opposite sign to r²SCAN+rVV10.", "zero_point_term_to_add_eV": {"r²SCAN+rVV10": 0.03}}, {"quantity": "reaction energy", "definition": "The energy of the products apart less that of the reactants apart. It's negative where the step releases energy. The surface after was relaxed from this path's end, and may not be in its lowest form.", "eV": {"r²SCAN+rVV10": 0.21, "HSE06-D3(BJ)": -0.12, "rev-vdW-DF2": 0.15, "RPBE": -0.02}, "agreement": "The slab's 3 methods with dispersion disagree on the sign, and span 0.33 eV, or 157% of r²SCAN+rVV10's value.", "zero_point_term_to_add_eV": {"r²SCAN+rVV10": 0.06}}, {"quantity": "reaction energy before anything leaves", "definition": "The energy of the path's end less that of the reactants apart.", "eV": {"r²SCAN+rVV10": -1.03, "HSE06-D3(BJ)": -1.23, "rev-vdW-DF2": -0.89, "RPBE": -0.32}, "agreement": "The slab's 3 methods with dispersion agree on the sign, and span 0.34 eV, or 33% of r²SCAN+rVV10's value. RPBE, without dispersion, has the same sign as r²SCAN+rVV10.", "zero_point_term_to_add_eV": {"r²SCAN+rVV10": 0.16}}, {"quantity": "desorption energy of what leaves", "definition": "The energy of the products apart less that of the path's end. It includes the surface's relaxation afterwards, and no barrier to it was searched for.", "eV": {"r²SCAN+rVV10": 1.24, "HSE06-D3(BJ)": 1.11, "rev-vdW-DF2": 1.04, "RPBE": 0.3}, "agreement": "The slab's 3 methods with dispersion agree on the sign, and span 0.20 eV, or 16% of r²SCAN+rVV10's value. RPBE, without dispersion, has the same sign as r²SCAN+rVV10.", "zero_point_term_to_add_eV": {"r²SCAN+rVV10": -0.09}}], "rate_constants": {"about": "log₁₀ of rates in s⁻¹ over one saddle at one site, by harmonic transition-state theory. Each takes its method's energies, and r²SCAN+rVV10's quantum vibrations of the atoms that the zero-point terms cover, with those under 50 cm⁻¹ raised to that. The spread is that of the methods with dispersion. It isn't the whole error, since tunnelling, other paths, anharmonic motion and the other atoms' entropy are left out. None is given where a barrier is too low for the theory, or from a molecule that the method binds by under 3kT. They haven't been checked against measurements, and aren't rates of growth or etching.", "tables": [{"of": "From the gas over the saddle. It's for a free site and an ideal gas at 1 Torr, and holds while adsorbed molecules mostly desorb again. None is given where they would mostly fill the site. The products lie above this saddle, so the whole step can be far slower.", "rates": [{"celsius": 600, "log10_per_second": {"r²SCAN+rVV10": 4.3, "HSE06-D3(BJ)": null, "rev-vdW-DF2": 4.0, "RPBE": 1.1}}]}, {"of": "From the path's start over the saddle. The molecule can desorb instead, so this doesn't rank gases by how readily they react. The products lie above this saddle, so the whole step can be far slower.", "rates": [{"celsius": 25, "log10_per_second": {"r²SCAN+rVV10": 10.6, "HSE06-D3(BJ)": 10.3, "rev-vdW-DF2": 10.7, "RPBE": null}, "spread_in_decades": 0.4}, {"celsius": 250, "log10_per_second": {"r²SCAN+rVV10": 11.1, "HSE06-D3(BJ)": 10.9, "rev-vdW-DF2": 11.1, "RPBE": null}, "spread_in_decades": 0.2}, {"celsius": 600, "log10_per_second": {"r²SCAN+rVV10": 11.3, "HSE06-D3(BJ)": 11.2, "rev-vdW-DF2": 11.3, "RPBE": null}, "spread_in_decades": 0.1}]}, {"of": "Backwards from the path's end over the saddle. The molecule can desorb instead, so this doesn't rank gases by how readily they react.", "rates": [{"celsius": 25, "log10_per_second": {"r²SCAN+rVV10": 3.2, "HSE06-D3(BJ)": 1.1, "rev-vdW-DF2": 4.7, "RPBE": 5.8}, "spread_in_decades": 3.6}, {"celsius": 250, "log10_per_second": {"r²SCAN+rVV10": 7.0, "HSE06-D3(BJ)": 5.8, "rev-vdW-DF2": 7.8, "RPBE": 8.5}, "spread_in_decades": 2.0}, {"celsius": 600, "log10_per_second": {"r²SCAN+rVV10": 9.0, "HSE06-D3(BJ)": 8.3, "rev-vdW-DF2": 9.5, "RPBE": null}, "spread_in_decades": 1.2}]}]}, "notes": ["A separate search over sites and conformers found no product of this equation alone that lies more than 0.05 eV below this path's.", "In the potential, 4 of the 13 paths that were found reached the product with no saddle."], "states": {"about": "All of these are r²SCAN+rVV10's, unless a key names another method. An atom's number is its place in the cell, and a bonded neighbour is any atom within about 1.3 times the sum of the covalent radii, which at a saddle can be a mere contact. Energies count from the surface before the step, with any arriving gas far away. An imaginary wavenumber is from DFT's curvature along a direction that the optimiser's model gave, so its size is roughly a lower limit. Stiff vibrations are the harmonic ones above 1300 cm⁻¹, of the atoms around the reacting bonds alone. A slab's gap and edges are those of the whole thin slab at its k-points, surface states and underside included, so they aren't the material's own. Where a molecule has no bound empty level, its LUMO is a state of its box. The dipole is the whole cell's, and is positive where its positive end is on top. Bader's charges are from VASP's smooth valence density, in basins that critic2 found, and in tests lay up to 0.23 e from those of our DFT code (about 6% of Si's, and 10% of H's). ", "in_order": [{"state": "the surface before the step", "is": "a minimum", "lengths_Å": {"O114–Zr94": 2.22, "O114–Zr97": 2.16}, "stiff_vibrations_per_cm": [3535, 3810], "bonded_neighbours_Å": {"Zr94": "O108 2.02, O90 2.06, O103 2.20, O86 2.21, O114 2.22, O78 2.24, O82 2.29", "Zr97": "O105 1.96, O92 2.07, O86 2.09, O114 2.16, O102 2.17, O81 2.22", "O114": "H117 0.96, Zr97 2.16, Zr94 2.22"}, "bader_charges_e": {"Zr94": 2.67, "Zr97": 2.64, "O114": -1.32}, "gap_eV": {"r²SCAN+rVV10": 4.39, "HSE06-D3(BJ)": 5.52}, "band_edges_from_the_vacuum_eV": {"r²SCAN+rVV10": {"highest_filled": -7.1, "lowest_empty": -2.71}, "HSE06-D3(BJ)": {"highest_filled": -7.86, "lowest_empty": -2.35}}, "dipole_e_Å": -0.02}, {"state": "the arriving gas", "is": "a molecule of HI", "lengths_Å": {"I121–H122": 1.61}, "stiff_vibrations_per_cm": [2345], "bonded_neighbours_Å": {"I121": "H122 1.61", "H122": "I121 1.61"}, "bader_charges_e": {"I121": 0.04, "H122": -0.04}, "homo_lumo_gap_eV": {"r²SCAN+rVV10": 5.61, "HSE06-D3(BJ)": 6.2}}, {"state": "the path's start", "is": "a minimum", "energy_eV": -0.46, "lengths_Å": {"Zr97–I121": 3.65, "O114–H122": 3.78, "I121–H122": 1.62, "O114–Zr94": 2.23, "O114–Zr97": 2.16}, "stiff_vibrations_per_cm": [2300, 3606, 3802], "bonded_neighbours_Å": {"Zr94": "O108 2.03, O90 2.06, O103 2.20, O86 2.22, O114 2.23, O78 2.23, O82 2.30", "Zr97": "O105 1.97, O92 2.07, O86 2.09, O114 2.16, O102 2.18, O81 2.22", "O114": "H117 0.96, Zr97 2.16, Zr94 2.23", "I121": "H122 1.62", "H122": "I121 1.62"}, "bader_charges_e": {"Zr94": 2.67, "Zr97": 2.64, "O114": -1.31, "I121": 0.08, "H122": -0.03, "sum over the atoms from the gas": 0.05}, "gap_eV": {"r²SCAN+rVV10": 4.38, "HSE06-D3(BJ)": 5.45}, "dipole_e_Å": 0.11}, {"state": "the saddle", "is": "a saddle", "energy_eV": -0.38, "lengths_Å": {"Zr97–I121": 3.54, "O114–H122": 1.65, "I121–H122": 1.7, "O114–Zr94": 2.33, "O114–Zr97": 2.22}, "angles_deg": {"H122–I121–Zr97": 47, "O114–Zr97–I121": 65, "I121–H122–O114": 158, "Zr94–O114–H122": 163, "Zr97–O114–H122": 86}, "stiff_vibrations_per_cm": [1496, 3610, 3732], "bonded_neighbours_Å": {"Zr94": "O108 2.02, O90 2.04, O103 2.18, O86 2.21, O78 2.23, O82 2.31, O114 2.33", "Zr97": "O105 1.98, O92 2.05, O86 2.08, O102 2.18, O114 2.22, O81 2.22, I121 3.54", "O114": "H117 0.97, Zr97 2.22, Zr94 2.33", "I121": "H122 1.70, Zr97 3.54", "H122": "I121 1.70"}, "bader_charges_e": {"Zr94": 2.67, "Zr97": 2.63, "O114": -1.3, "I121": -0.18, "H122": 0.15}, "gap_eV": {"r²SCAN+rVV10": 3.94, "HSE06-D3(BJ)": 4.81}, "dipole_e_Å": -0.15}, {"state": "the path's end", "is": "a minimum", "energy_eV": -1.03, "lengths_Å": {"Zr97–I121": 3.1, "O114–H122": 0.97, "I121–H122": 2.89, "O114–Zr94": 2.63, "O114–Zr97": 2.38}, "stiff_vibrations_per_cm": [1558, 3360, 3589, 3650], "bonded_neighbours_Å": {"Zr94": "O90 2.00, O108 2.04, O103 2.15, O86 2.17, O78 2.18, O82 2.27, O114 2.63", "Zr97": "O105 1.99, O92 2.00, O86 2.13, O102 2.18, O81 2.29, O114 2.38, I121 3.10", "O114": "H122 0.97, H117 0.99, Zr97 2.38, Zr94 2.63", "I121": "Zr97 3.10", "H122": "O114 0.97"}, "bader_charges_e": {"Zr94": 2.66, "Zr97": 2.6, "O114": -1.37, "I121": -0.66, "H122": 0.67}, "gap_eV": {"r²SCAN+rVV10": 2.9, "HSE06-D3(BJ)": 3.68}, "dipole_e_Å": -0.28}, {"state": "the surface after the step", "is": "a minimum", "lengths_Å": {"Zr97–I121": 3.02}, "stiff_vibrations_per_cm": [3576], "bonded_neighbours_Å": {"Zr94": "O108 1.98, O90 2.00, O103 2.15, O86 2.15, O78 2.19, O82 2.25", "Zr97": "O92 1.97, O105 1.98, O86 2.13, O102 2.17, O81 2.31, I121 3.02", "I121": "Zr97 3.02"}, "bader_charges_e": {"Zr94": 2.65, "Zr97": 2.55, "I121": -0.64}, "gap_eV": {"r²SCAN+rVV10": 2.81, "HSE06-D3(BJ)": 3.59}, "band_edges_from_the_vacuum_eV": {"r²SCAN+rVV10": {"highest_filled": -6.22, "lowest_empty": -3.41}, "HSE06-D3(BJ)": {"highest_filled": -6.65, "lowest_empty": -3.06}}, "dipole_e_Å": -0.44}, {"state": "the leaving gas", "is": "a molecule of H₂O", "lengths_Å": {"O114–H122": 0.96}, "stiff_vibrations_per_cm": [1638, 3782, 3885], "bonded_neighbours_Å": {"O114": "H122 0.96, H117 0.96", "H122": "O114 0.96"}, "bader_charges_e": {"O114": -1.24, "H122": 0.62}, "homo_lumo_gap_eV": {"r²SCAN+rVV10": 7.2, "HSE06-D3(BJ)": 7.96}}]}, "structures": {"about": "Positions in Å of the reacting groups and the atoms that hold them, with the vacuum along +z. The minima and saddles are r²SCAN+rVV10's. The slab is periodic in its plane, so two bonded atoms may be printed a cell apart.", "the path's start": "O78 0.90 3.56 13.69; O81 2.77 6.54 14.23; O82 2.77 1.31 14.23; O86 3.23 4.00 14.52; O90 -0.04 1.78 15.33; O92 5.07 7.01 15.33; Zr94 1.72 2.80 15.62; Zr97 3.81 5.48 15.89; O102 5.64 4.40 16.35; O103 0.50 4.45 16.42; O105 2.40 6.53 16.78; O108 2.48 1.33 16.79; O114 2.96 3.91 17.11; H117 3.51 3.25 17.53; I121 5.21 6.68 19.04; H122 3.74 6.55 19.71", "the saddle": "O78 0.90 3.55 13.69; O81 2.79 6.53 14.21; O82 2.76 1.30 14.24; O86 3.23 3.98 14.57; O90 -0.03 1.77 15.34; O92 5.07 7.02 15.33; Zr94 1.70 2.80 15.64; Zr97 3.83 5.49 15.87; O102 5.65 4.39 16.36; O103 0.51 4.45 16.43; O105 2.35 6.48 16.73; O108 2.52 1.37 16.81; O114 2.99 3.93 17.22; H117 3.56 3.19 17.46; I121 4.48 6.00 19.31; H122 3.48 4.91 18.46", "the path's end": "O78 0.91 3.53 13.66; O81 2.82 6.55 14.22; O82 2.75 1.29 14.25; O86 3.22 4.00 14.70; O90 -0.03 1.73 15.30; O92 5.10 6.99 15.26; Zr94 1.65 2.78 15.58; Zr97 3.90 5.56 15.98; O102 5.65 4.32 16.37; O103 0.55 4.43 16.40; O105 2.26 6.43 16.71; O108 2.64 1.52 16.83; O114 3.05 3.94 17.49; H117 3.28 2.99 17.63; I121 4.82 6.58 18.76; H122 2.96 4.41 18.34"}, "notes_on_the_results": {"doubts": ["One of the potential's lowest adsorbed complexes reacted as DFT relaxed it, by this step or another, so there may be a way with no barrier."]}, "run_times": ["search for the step's paths with the learned potential PET-MAD and D3(BJ) (122 atoms): 4,804 s on 16 vCPUs (AMD EPYC).", "starts for a second search with the learned potential PET-MAD and D3(BJ) (122 atoms): 163 s on 8 vCPUs (Intel Xeon).", "searches for saddles and their ends with a learned potential, and not DFT (122 atoms): 136 s on one shared H100.", "single points on a second search's paths with the learned potential PET-MAD and D3(BJ) (122 atoms): 215 s on 4 vCPUs (AMD EPYC).", "r²SCAN+rVV10 relaxation in VASP, with the learned potential PET-MAD choosing the steps, 9 runs (119 to 122 atoms): 367 to 1,340 s each on 32 vCPUs (AMD EPYC, Intel Xeon).", "r²SCAN+rVV10 single point in VASP, after a rough start in RPBE, 12 runs (119 to 122 atoms): 244 to 391 s each on 32 vCPUs (AMD EPYC, Intel Xeon).", "r²SCAN+rVV10 relaxation of a molecule in VASP, with the learned potential PET-MAD choosing the steps, 2 runs (2 to 3 atoms): 52 to 138 s each on 8 vCPUs (AMD EPYC).", "r²SCAN+rVV10 single point of a molecule in VASP, after a rough start in RPBE, 2 runs (2 to 3 atoms): 102 to 125 s each on 8 vCPUs (AMD EPYC).", "r²SCAN+rVV10 search for saddles and their ends in VASP, with the learned potential PET-MAD choosing the steps (122 atoms): 7,082 s on 32 vCPUs (AMD EPYC).", "search for the lowest product with the learned potential PET-MAD and D3(BJ) (122 atoms): 351 s on 16 vCPUs (AMD EPYC).", "first guesses at the step's saddles with the learned potential PET-MAD and D3(BJ) (122 atoms): 286 s on 16 vCPUs (AMD EPYC).", "relaxations with a learned potential, and not DFT (119 atoms): 20 s on one shared H100.", "checks of the proposed structures with the learned potential PET-MAD and D3(BJ) (122 atoms): 51 s on 8 vCPUs (Intel Xeon).", "relaxations with the learned potential PET-MAD and D3(BJ) (119 atoms): 72 s on 8 vCPUs (Intel Xeon).", "rev-vdW-DF2 single point of a molecule in VASP, after a rough start in RPBE, 2 runs (2 to 3 atoms): 33 to 59 s each on 8 vCPUs (AMD EPYC, Intel Xeon).", "RPBE single point of a molecule in VASP, after a rough start in RPBE, 2 runs (2 to 3 atoms): 17 to 21 s each on 8 vCPUs (AMD EPYC, Intel Xeon).", "HSE06-D3(BJ) single point of a molecule in VASP, after a rough start in RPBE, 2 runs (2 to 3 atoms): 26 to 39 s each on 8 vCPUs (AMD EPYC, Intel Xeon).", "rev-vdW-DF2 single point in VASP, after a rough start in RPBE, 5 runs (119 to 122 atoms): 213 to 285 s each on 16 vCPUs (AMD EPYC, Intel Xeon).", "RPBE single point in VASP, after a rough start in RPBE, 5 runs (119 to 122 atoms): 175 to 328 s each on 16 vCPUs (AMD EPYC, Intel Xeon).", "HSE06-D3(BJ) single point in VASP, after a rough start in RPBE, 5 runs (119 to 122 atoms): 634 to 1,373 s each on 32 vCPUs (AMD EPYC).", "r²SCAN+rVV10 force constants by finite differences in VASP, 5 runs (119 to 122 atoms): 4,105 to 9,601 s each on 32 vCPUs (AMD EPYC).", "r²SCAN+rVV10 force constants by finite differences in VASP, 2 runs (2 to 3 atoms): 300 to 529 s each on 8 vCPUs (AMD EPYC)."]}